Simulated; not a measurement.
{"film": "amorphous WO₃", "guest": "Ir", "charge": "+3", "method": "Plane-wave PAW DFT in our DFT code, at Γ, in fixed periodic cells with one added atom of the guest. Many starts were proposed by a learned potential, and r²SCAN found every structure here, with a cutoff of 330 eV, coarse grids and a held total spin. Energies are single points at those structures, with a free spin and the program's search for lower electronic states, in r²SCAN, r²SCAN+rVV10 and PBEsol at 570 eV, and in HSE06 and DD-PBE0 at 510 eV. (The cutoffs are smooth, and the program's warnings quote their upper ends, 10% higher.) Another method may prefer another site, spin or path than r²SCAN's. DD-PBE0 is PBE0 with 1/ε∞ of exact exchange, here 0.29. A full shell with a wide gap was tested for a magnetic state only in r²SCAN. There is no spin–orbit coupling, and no thermal or zero-point term. A cell's highest filled and lowest empty Kohn–Sham levels are given where they lie at the guest, shifted for its images, which can put them outside the gap.", "cells": "The film is modelled by 6 periodic cells, with no surface, which were chosen from 7 for a low energy and a wide gap. First the learned potential PET-MAD-S 1.6 quenched them from the melt at a median rate of about 70 K/ps, with springs to keep hot anions from pairing. r²SCAN, in an earlier build of our DFT code, then aged each by keeping whichever of over 100 local disturbances lowered it, and r²SCAN+rVV10 relaxed it to zero stress. The cells that are wide enough to use are open ones, with large voids and many terminal O. This record uses 2 of them.", "check_against_measurements": "This film and charge haven't been checked. In the method's main check, which it missed, singly charged ions' barriers in SiO₂ and As₂Se₃ were about a quarter too low. Six looser comparisons were from 56% too low to 31% too high, and four disputed or doubtful measurements were missed by factors of 2 to 9.", "known_errors": "Cells' barriers scatter by a median 21% of their mean. A missed chain leaves a barrier too high, and a missed site too low. Searched twice as hard from another seed, 11 barriers under 2.8 eV moved by a mean of 7% (37% at worst). Higher ones are usually too high: 11 moved by a mean of 12% (39% at worst), mostly downwards. The RPA, at r²SCAN's structures, differed from 113 full shells' barriers by a mean of 4%, and VASP's r²SCAN from 14 barriers by 1%. In cells four times as large, 9 barriers at charge +1 moved by a mean of 1.4%, and 3 other saddles weren't found again. Real films have rarer and deeper traps, and other defects, than a few small cells do.", "film_alone": {"atoms_in_a_cell": {"O": 81, "W": 27}, "density_g_per_cm3": 5.0, "gap_at_Γ_eV": {"r²SCAN": 2.71, "r²SCAN+rVV10": 2.71, "PBEsol": 2.35, "HSE06": 3.7, "DD-PBE0": 4.81}}, "definitions": "A cell's barrier is the highest top on the lowest chain of hops found that takes the guest from its lowest site to a site at least 10 Å away, and counts from the lowest site. The search, in r²SCAN, pulled the guest from the low sites in many directions, ran elastic bands between some of them, converged the saddles that mattered, and relaxed to both sides of each. The other methods were run only at the first site and r²SCAN's one or two highest tops, so they can miss their own highest. It's that atom's own barrier, with no field and no other defect. The charge is the whole cell's, and the barrier has no correction for its images. The film's strain energy is that of its atoms as they stand, with the guest taken away, over the untouched film. Its lasting change compares the last site with the first, each emptied and relaxed. Two of the film's atoms count as bonded up to 0.33 Å over their covalent radii's sum, unless both are Si, Ge, B or P and they share two or more N, O or C neighbours. A bond is listed as broken or made only if their distance also changes by over 0.5 Å, and a metal's contacts with metals, Si or Ge aren't listed.", "this_charge's_mean_energy_over_the_stablest_at_mid-gap_eV": {"r²SCAN": 0.0, "HSE06": 0.0}, "methods_spread_percent_of_r²SCAN's": 17, "methods_agree_on_the_cells'_order": true, "by_cell": {"cell 2": {"search": "569 pulls and 10 bands met 526 sites and 17 converged saddles, in 35,846 force calls, of which the last 3,500 gained little or nothing.", "r²SCAN": {"lowest_site": {"film's_bonds_changed": {"broken": {"W–O": 19}, "made": {"W–O": 13}}, "neighbours_Å": "O 1.95, O 1.98, O 2.00, O 2.00, O 2.01, O 2.01", "guest's_Bader_charge_e": 1.81, "cell's_moment_μB": 0, "highest_filled_level": {"over_the_film's_valence_edge_eV": 0.79, "share_on_the_guest": 0.52}, "film's_strain_energy_eV": 3.65}, "highest_top": {"distance_from_the_lowest_site_Å": 5.4, "film's_bonds_changed_since_then": {"broken": {"W–O": 7}, "made": {"W–O": 11}}, "guest's_Bader_charge_e": 1.23, "cell's_moment_μB": 0, "highest_filled_level": {"over_the_film's_valence_edge_eV": 0.8, "share_on_the_guest": 0.35}, "lowest_empty_level": {"over_the_film's_valence_edge_eV": 1.88, "share_on_the_guest": 0.42}, "film's_strain_energy_eV": 8.08}, "hops": [{"top_eV": 3.58, "top_is": "the highest point of a pull or a band, as no saddle converged", "neighbours_at_the_top_Å": "O 1.94, O 1.97, O 1.97, O 2.00, O 2.45, O 2.56", "next_site_eV": 1.64, "neighbours_there_Å": "O 1.97, O 1.98, O 2.00, O 2.01, O 2.09, O 2.12", "guest_moves_Å": 1.5, "film's_largest_move_Å": 2.4}, {"top_eV": 4.24, "top_is": "the highest point of a pull or a band, as no saddle converged", "neighbours_at_the_top_Å": "O 1.94, O 1.94, O 1.99, O 2.00, O 2.09, O 2.39", "next_site_eV": 2.28, "neighbours_there_Å": "O 1.99, O 2.00, O 2.00, O 2.00, O 2.04, O 2.05", "guest_moves_Å": 0.8, "film's_largest_move_Å": 1.6}, {"top_eV": 4.88, "top_is": "the highest point of a pull or a band, as no saddle converged", "neighbours_at_the_top_Å": "O 1.87, O 1.93, O 1.96, O 2.06, O 2.18, O 2.53", "next_site_eV": 2.49, "neighbours_there_Å": "O 1.97, O 1.99, O 2.01, O 2.03, O 2.07, O 2.11", "guest_moves_Å": 0.8, "film's_largest_move_Å": 1.1}, {"top_eV": 4.7, "top_is": "the highest point of a pull or a band, as no saddle converged", "neighbours_at_the_top_Å": "O 1.89, O 2.01, O 2.04, O 2.04, O 2.34, O 2.42", "next_site_eV": 2.1, "neighbours_there_Å": "O 2.00, O 2.00, O 2.01, O 2.06, O 2.06, O 2.13", "guest_moves_Å": 2.7, "film's_largest_move_Å": 1.1, "lesser_sites_passed": 4}, {"top_eV": 5.13, "next_site_eV": 2.44, "guest_moves_Å": 2.6, "film's_largest_move_Å": 2.4, "lesser_sites_passed": 4}, {"top_eV": 3.76, "top_is": "the highest point of a pull or a band, as no saddle converged", "neighbours_at_the_top_Å": "O 1.88, O 1.95, O 1.96, O 2.06", "next_site_eV": 1.77, "neighbours_there_Å": "O 1.82, O 1.91, O 2.00, O 2.03", "guest_moves_Å": 5.2, "film's_largest_move_Å": 4.0, "lesser_sites_passed": 10}], "film's_bonds_changed_at_the_end": {"broken": {"W–O": 12}, "made": {"W–O": 16}}, "lasting_change_in_the_film_eV": -1.07}}}, "doubts": ["Some of these results are doubtful; see the notes after them."], "notes_on_the_results": {"doubts": ["At the highest top in cell 1, the state in PBEsol has a moment of about 0 μB, but the structure was found with 2.", "The highest top in cell 1 is the highest point of a pull or a band, as no saddle converged, so it's rough, and more often too high than too low."]}, "run_times": ["further relaxations at one charge, in r²SCAN at the searches' cutoff, in our DFT code, 2 runs (109 atoms): 196 to 414 s each on one H100.", "a stretch of the search for hops, in r²SCAN at the searches' cutoff, in our DFT code, 5 runs (109 atoms): 391 to 2,857 s each on one H100.", "searches for saddles and their ends with a learned potential, and not DFT, 4 runs (109 atoms): 453 to 640 s each on one shared H100.", "saddles from proposed paths, in r²SCAN at the searches' cutoff, in our DFT code (109 atoms): 516 s on one H100.", "bands that could complete a lower chain, in r²SCAN at the searches' cutoff, in our DFT code (109 atoms): 122 s on one H100.", "single points in r²SCAN, with the search for lower states, in our DFT code, 8 runs (108 to 109 atoms): 140 to 2,045 s each on 8 vCPUs (AMD EPYC 9755).", "single points in r²SCAN, then r²SCAN+rVV10, then PBEsol, with the search for lower states, in our DFT code, 4 runs (109 atoms): 433 to 686 s each on 8 vCPUs (AMD EPYC 9755).", "single points in HSE06, then DD-PBE0, with the search for lower states, in our DFT code, 4 runs (109 atoms): 58 to 90 s each on one H100.", "relaxations of the film with the guest taken out, in r²SCAN at the searches' cutoff, in our DFT code, 2 runs (108 atoms): 608 to 936 s each on 4 vCPUs (AMD EPYC 9755)."]}